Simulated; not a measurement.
{"formula": "Ba4CePd3O12", "space_group": "C2/m", "property": "electric field gradients and quadrupole couplings", "method": {"name": "r²SCAN", "program": "dft", "known_error": "In our tests on 74 crystals, 83 quadrupole couplings of various elements lay typically 10% from the measured ones, and within 25% four times in five, though small ones can be far off."}, "notes": ["The gradients are for atoms at rest. Vzz is the tensor's principal value of largest size. A coupling is the size of eQVzz/h, for the isotope's tabulated quadrupole moment Q (Stone, IAEA, INDC(NDS)-0833, 2021). A site's number counts its element's sites in the structure's order.", "Spin–orbit coupling is left out, which can move the gradients at and beside Ce. In our tests it moved some heavy elements' by next to nothing, and Bi's in Bi₂Se₃ by over half.", "The remaining notes are on the crystal's structure and ground state.", "In our tests on compounds of Rh, Ir, Pd, Pt or Au with oxygen or a halogen, the gap in r²SCAN was typically 30 to 50% narrower than HSE06's, which may itself be too wide."], "caution": "Some of these results are doubtful; see the notes after them.", "values": {"sites": {"Ba1": {"Vzz_1e21_V_per_m2": 8.21, "asymmetry": 0.12, "isotope": "137Ba", "quadrupole_coupling_size_MHz": 46.8, "highest_NQR_line_MHz": 23.5}, "Ba2": {"Vzz_1e21_V_per_m2": 4.04, "asymmetry": 0.1, "isotope": "137Ba", "quadrupole_coupling_size_MHz": 23.0, "highest_NQR_line_MHz": 11.5}, "Ce": {"Vzz_1e21_V_per_m2": -1.72, "asymmetry": 0.12}, "Pd1": {"Vzz_1e21_V_per_m2": null}, "Pd2": {"Vzz_1e21_V_per_m2": null}, "O1": {"Vzz_1e21_V_per_m2": 11.2, "asymmetry": 0.06, "Vzz_axis": "towards a neighbouring Pd", "isotope": "17O", "quadrupole_coupling_size_MHz": 6.94, "highest_NQR_line_MHz": 2.08}, "O2": {"Vzz_1e21_V_per_m2": -12.6, "asymmetry": 0.12, "Vzz_axis": "along b", "isotope": "17O", "quadrupole_coupling_size_MHz": 7.82, "highest_NQR_line_MHz": 2.34}, "O3": {"Vzz_1e21_V_per_m2": 10.9, "asymmetry": 0.04, "Vzz_axis": "towards a neighbouring Pd", "isotope": "17O", "quadrupole_coupling_size_MHz": 6.74, "highest_NQR_line_MHz": 2.02}, "O4": {"Vzz_1e21_V_per_m2": -12.9, "asymmetry": 0.11, "Vzz_axis": "at 90° to its shortest bond (to Pd)", "isotope": "17O", "quadrupole_coupling_size_MHz": 7.96, "highest_NQR_line_MHz": 2.38}}}, "structure": {"cell": {"a": 10.16, "b": 5.864, "c": 10.807, "beta": 112.06}, "sites": [["Ba", "4i", 0.1311, 0, 0.3847], ["Ba", "4i", 0.2737, 0, 0.8527], ["Ce", "2a", 0, 0, 0], ["Pd", "2d", 0, 0.5, 0.5], ["Pd", "4i", 0.428, 0, 0.237], ["O", "4i", 0.2325, 0, 0.0999], ["O", "4i", 0.3786, 0, 0.6103], ["O", "8j", 0.0137, 0.2577, 0.8588], ["O", "8j", 0.1154, 0.2745, 0.6399]], "relaxed_in": "r²SCAN", "starting_structure": "a guess, made by putting other elements into another crystal's structure, and relaxing or resizing it with learned potentials"}, "ground_state": {"method": "r²SCAN", "program": "dft", "energy_above_hull_meV_per_atom": 0, "magnetic_order": "none"}, "notes_on_the_results": {"notes": ["In 10²¹ V/m², Vzz comes out as +2.0 (asymmetry 0.48) at Pd1 and +0.92 (asymmetry 0.14) at Pd2. That isn't given as a value, since it's what is left of large parts that cancel, on which our codes have disagreed.", "By Löwdin's projections, O1's p orbital along the axis of Vzz holds 1.43 electrons, and the two across it 1.72 each on average; O2's p orbital along the axis of Vzz holds 1.83 electrons, and the two across it 1.53 each on average; O4's p orbital along the axis of Vzz holds 1.83 electrons, and the two across it 1.53 each on average. These counts move charge from anions to cations, so they compare only between sites with like neighbours, and to about 0.03 electron. In our tests such counts followed large changes of a gradient, but not always those of about 10%."]}, "run_times": {"this_property": ["r²SCAN single point with electric field gradients (20 atoms, 147 k-points): 31 s on 16 vCPUs (Intel Xeon).", "r²SCAN single point (20 atoms, 147 k-points): 40 s on 16 vCPUs (Intel Xeon).", "Together these used 19 vCPU-minutes."]}}